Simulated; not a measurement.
{"formula": "KNaMoO4", "space_group": "P2_1/m", "property": "refractive index and optical absorption", "method": {"name": "r²SCAN by independent particles, moved to HSE06's gap, without excitons, local fields, phonons or spin–orbit coupling", "program": "dft", "known_error": "In our tests on 54 crystals with direct gaps over 1.2 eV, it missed the refractive index measured below the gap by 3% on average, while Abbe numbers were about a quarter too high, and absorption near the edge was often only half the measured."}, "notes": ["The onsets share the error of HSE06's gap. In our tests on 35 oxides of early transition metals to which it gave over 4 eV, HSE06's gap was always wider than the measured one, mostly an edge of absorption, by 1.0 eV on average.", "The remaining notes are on the crystal's structure and ground state.", "In a wide-gap oxide of Ti, V, Nb, Ta, Mo or W, the gap in r²SCAN is typically 0 to 15% below the measured edge of absorption, by our tests."], "values": {"refractive_index_at_long_wavelengths": 1.72, "electronic_permittivity": 2.96, "refractive_index_at_589_nm": 1.75, "refractive_index_at_589_nm_by_polarisation": {"along b": 1.72, "along c": 1.74, "perpendicular to the bc plane": 1.79}, "birefringence_at_long_wavelengths": 0.059, "birefringence_at_589_nm": 0.063, "abbe_number": 34, "onset_of_direct_absorption_at_1_per_μm_eV": 6.12, "onset_above_band_gap_eV": 0.1, "onset_of_direct_absorption_at_10_per_μm_eV": 6.18, "direct_absorption_at_589_nm_per_μm": 0, "efficiency_of_an_ideal_solar_cell_0.5_μm_thick_by_direct_absorption_percent": 0.0}, "structure": {"cell": {"a": 6.032, "b": 6.127, "c": 7.078, "beta": 107.04}, "sites": [["K", "2e", 0.2249, 0.25, 0.4454], ["Na", "2e", 0.3135, 0.25, 0.9696], ["Mo", "2e", 0.77, 0.25, 0.8339], ["O", "2e", 0.9512, 0.25, 0.0787], ["O", "2e", 0.9503, 0.25, 0.6767], ["O", "4f", 0.4197, 0.5217, 0.2099]], "relaxed_in": "r²SCAN", "starting_structure": "a calculated one from the Alexandria database"}, "ground_state": {"method": "r²SCAN", "program": "dft", "energy_above_hull_meV_per_atom": 58, "magnetic_order": "none"}, "notes_on_the_results": {"notes": ["Every transition is moved up by 1.10 eV, which makes the least direct gap 6.04 eV, as in HSE06. That is also its band gap, to within 0.02 eV.", "The transition across r²SCAN's least direct gap, at Γ, is forbidden or nearly so: its Kane energy 2|p|²/m is under 0.01 eV. The first transition at that point whose mean Kane energy is 1 eV or more lies 0.21 eV higher.", "The polarisations' onsets lie close together: their spread, from where one reaches 1 per μm to where all do, is 0.07 eV.", "Up to 13 eV, the mean ε₂, smoothed by 0.1 eV, has peaks of 8.0 at 6.4 eV, 6.6 at 9.3 eV and 3.9 at 11.1 eV."]}, "run_times": {"this_property": ["HSE06 single point with band energies (14 atoms, 3×3×3 k-mesh, bands at 8 k-points): 13 s on 16 vCPUs (Intel Xeon).", "r²SCAN single point with independent-particle optics (14 atoms, 72 k-points, 36-point k-mesh for the optics, 116 bands, k·p interpolation between the k-points): 63 s on 4 vCPUs (Intel Xeon).", "r²SCAN single point with independent-particle optics (14 atoms, 72 k-points, 1 k-point for the optics, 41 empty bands): 28 s on 4 vCPUs (Intel Xeon).", "Together these used 9.5 vCPU-minutes."]}}